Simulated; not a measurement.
{"formula": "NaMnBr3", "space_group": "Ama2", "property": "magnetic ground state among collinear orders", "method": {"name": "r²SCAN+U+rVV10 (U = 1.7 eV on Mn)", "program": "dft", "known_error": "On oxides and halides with a U in our tests, it told rightly whether a magnet has a net moment or is an antiferromagnet in 158 of 184, missed measured ordered moments by 0.3 μB on average, and gave an order to 10 of 11 that really have none. Its competing phases and elements may have used any of our builds. Put on one zero, their energies agreed within 0.13 meV per atom in nine of ten, but about one magnetic run in fifty ended in another state."}, "notes": ["The moments are spins alone, and a site's is that within a sphere whose radius is about 0.4 of its atom's shortest bond.", "In our tests on five chlorides and bromides, the gap in r²SCAN with a U was up to 1.5 eV too narrow."], "caution": "Some of these results are doubtful; see the notes after them.", "structure": {"cell": {"a": 4.173, "b": 22.173, "c": 6.848}, "sites": [["Na", "4b", 0.25, 0.1724, 0], ["Mn", "4b", 0.25, 0.3803, 0.0582], ["Br", "4b", 0.25, 0.0701, 0.7049], ["Br", "4b", 0.25, 0.2801, 0.2338], ["Br", "4b", 0.25, 0.3924, 0.7014]], "relaxed_in": "r²SCAN+U+rVV10 (U = 1.7 eV on Mn)", "starting_structure": "a calculated one from the Alexandria database"}, "values": {"magnetic_order": "antiferromagnetic", "kind_of_order_is_decided_in_this_method": true, "net_moment_μB_per_formula_unit": 0.0, "site_moments_μB": {"Mn": [4.39, -4.39]}, "list_of_orders": [{"order": "the ground state's order (spins opposed in all of the Mn–Mn pairs at 4.19 Å, half at 5.70 Å, none at 6.85 Å and half at 7.03 Å)", "energy_meV_per_magnetic_atom": -13.8}, {"order": "spins opposed in all of the Mn–Mn pairs at 4.19 Å, half at 5.70 Å, all at 6.85 Å and half at 7.03 Å", "energy_meV_per_magnetic_atom": -13.7}, {"order": "spins opposed in none of the Mn–Mn pairs at 4.19 Å, all at 5.70 Å, all at 6.85 Å and half at 7.03 Å", "energy_meV_per_magnetic_atom": -0.4}, {"order": "spins opposed in none of the Mn–Mn pairs at 4.19 Å, all at 5.70 Å, none at 6.85 Å and none at 7.03 Å", "energy_meV_per_magnetic_atom": -0.2}, {"order": "parallel spins", "energy_meV_per_magnetic_atom": 0}]}, "ground_state": {"method": "r²SCAN+U+rVV10", "program": "dft", "energy_above_hull_meV_per_atom": 75}, "notes_on_the_results": {"notes": ["By their coarse meshes of k-points, the list's energies can be several meV off.", "Another structure of this formula, one built by analogy in space group R-3, lies 52 meV per atom below the crystal.", "Spins are opposed in all of the Mn–Mn pairs at 4.17 Å and in half at 5.70 Å. The spins form (100) layers 2.1 Å apart, two up and two down.", "This is the lowest state found from 13 collinear starts. The list's distances and energies, per Mn, are from rougher runs with fewer k-points, on the structure relaxed from parallel spins. With the two compared states relaxed and with the full k-points, this state lies 14.2 meV per Mn below parallel spins. The list leaves out further states, from −0.2 up."]}}